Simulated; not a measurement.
{"formula": "Cu2RhBr6", "space_group": "C2/m", "property": "electric field gradients and quadrupole couplings", "method": {"name": "r²SCAN+U+rVV10 (U = 3 eV on Cu)", "program": "dft", "known_error": "In our tests on 74 crystals, none a known magnet or with a U, 83 quadrupole couplings lay typically 10% from the measured ones, but small ones can be far off, and in four salts with nearly degenerate d orbitals Fe's Mössbauer splittings were mostly 1.6 to 3 times too large."}, "notes": ["The gradients are for atoms at rest. Vzz is the tensor's principal value of largest size. A coupling is the size of eQVzz/h, for the isotope's tabulated quadrupole moment Q (Stone, IAEA, INDC(NDS)-0833, 2021). A site's number counts its element's sites in the structure's order.", "The gradients are those of the magnetic state, whose order, uneven filling of the orbitals or slight distortion can give a site a gradient or an asymmetry that the structure's symmetry forbids. Where it makes a site's atoms differ, the largest is given. An NQR line leaves out the hyperfine field of that order, which would split it.", "The remaining notes are on the crystal's structure and ground state.", "r²SCAN+U+rVV10 can choose the wrong magnetic order, or give one to a crystal that really has none."], "caution": "Some of these results are doubtful; see the notes after them.", "structure": {"cell": {"a": 14.04, "b": 3.621, "c": 8.636, "beta": 102.1}, "sites": [["Cu", "4i", 0.3277, 0, 0.6422], ["Rh", "2a", 0, 0, 0], ["Br", "4i", 0.1376, 0, 0.5363], ["Br", "4i", 0.173, 0, 0.1473], ["Br", "4i", 0.4601, 0, 0.1741]], "relaxed_in": "r²SCAN+U+rVV10 (U = 3 eV on Cu)", "starting_structure": "a calculated one from the Alexandria database"}, "values": {"sites": {"Cu": {"Vzz_1e21_V_per_m2": -5.95, "asymmetry": 0.01, "Vzz_axis": "towards a neighbouring Br", "isotope": "63Cu", "quadrupole_coupling_size_MHz": 31.7, "highest_NQR_line_MHz": 15.8}, "Rh": {"Vzz_1e21_V_per_m2": -2.83, "asymmetry": 0.54}, "Br1": {"Vzz_1e21_V_per_m2": -10.2, "asymmetry": 0.93, "isotope": "79Br", "quadrupole_coupling_size_MHz": 76.4, "highest_NQR_line_MHz": 43.4}, "Br2": {"Vzz_1e21_V_per_m2": 27.6, "asymmetry": 0.32, "isotope": "79Br", "quadrupole_coupling_size_MHz": 206, "highest_NQR_line_MHz": 105}, "Br3": {"Vzz_1e21_V_per_m2": -41.4, "asymmetry": 0.19, "isotope": "79Br", "quadrupole_coupling_size_MHz": 309, "highest_NQR_line_MHz": 156}}}, "ground_state": {"method": "r²SCAN+U+rVV10", "program": "dft", "energy_above_hull_meV_per_atom": 27, "magnetic_order": "ferromagnetic", "kind_of_order_is_decided_in_this_method": false}, "notes_on_the_results": {"notes": ["By Löwdin's projections, Cu's d orbitals hold 9.73 electrons, and dxy + dx²−y² − (dxz + dyz)/2 − dz² is −0.23, with z along the axis of Vzz. These counts move charge from anions to cations, so they compare only between sites with like neighbours, and to about 0.03 electron. A positive imbalance makes Vzz more positive, but uneven p orbitals, which aren't counted, often outweigh it.", "At Rh, Br1, Br2 and Br3, a coarser mesh of k-points may change the gradient by up to a quarter, or by 0.04 × 10²¹ V/m² where it is small.", "Where the asymmetry is near 1, Vzz's sign and axis say little.", "The remaining notes are on the crystal's structure and ground state.", "The magnetic order is undecided, since the lowest states are too close to rank with confidence.", "The electrons with a U may settle in several states, and this is the lowest that a search found in this cell.", "The crystal comes out as a metal with its U, which suits insulators: a U favours moments, and an order of charges or orbitals that would open a gap can be missed."]}, "run_times": {"this_property": ["r²SCAN+U+rVV10 single point with electric field gradients, 2 runs (9 atoms, spin-polarised): 2.3 min (972 k-points) and 8.7 min (1,920 k-points) on 16 vCPUs (Intel Xeon).", "r²SCAN+U+rVV10 single point (9 atoms, 480 k-points, spin-polarised): 57 s on 16 vCPUs (Intel Xeon).", "Together these used 3.2 vCPU-hours."]}}